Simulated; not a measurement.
{"conductor": "WSi2 (C11b)", "boundary": "(211) twin boundary", "disorientation_deg": 42, "series": ["The resistance of grain boundaries in WSi2 (C11b): twins by 180° about the boundary's normal", "The resistance of the (211) twin boundary in C11b conductors"], "method": "Landauer transmission at zero bias between two semi-infinite perfect crystals, from plane-wave PAW DFT in our DFT code, in r²SCAN, PBEsol, LAK (the meta-GGA of Lebeda, Aschebrock and Kümmel) and PBEsol+SOC (with spin–orbit coupling), all on one structure. The junction's potential comes from a slab of 145 atoms, with about 25 Å or more of each crystal, k-points that span 38 Å or more, a Gaussian smearing of 0.1 eV and no search for lower electronic states. The program then solved that slab again with Fermi–Dirac occupations at 300 K, on k-points that it chose for an error of 1% in the resistance (534 inequivalent ones in r²SCAN, where the table of runs counts the first run's). Each crystal's potential comes from a bulk run of its own. The plane waves fade out smoothly around 330 eV in r²SCAN, 330 eV in PBEsol, 570 eV in LAK and 330 eV in PBEsol+SOC. The conductance per area, G, is averaged over the electrons' energies at 300 K, with the atoms at rest, and is summed over 1,754 inequivalent k-points in r²SCAN, which the program refined. With G₁ and G₂ the perfect crystals' ballistic conductances, the specific resistance is 1/G − (1/G₁ + 1/G₂)/2, a formula that takes the arriving electrons' directions to be randomised. 1 fΩ m² is 10⁻¹⁵ Ω m².", "structure_found_by": "The clean boundary is flat, ordered and at 0 K. 1,173 trials on interatomic potentials, ranked by the learned potential PET-MAD, proposed its forms, at the crystal's own composition. r²SCAN relaxed the best in a periodic bicrystal, whose boundaries are about 13 Å apart, and this is the lowest that ended soundly, or the simplest that ties with it. It was then set between two perfect crystals at r²SCAN's lattice, which were held at the offset of that bicrystal's grains, and r²SCAN relaxed the 19 Å between them again, in a slab with about 7 Å or more of each.", "tests": "On 15 ordered grain boundaries in 11 conductors, 25 Å of each crystal in the slab changed the resistance by at most 0.5%. Relaxing a region about 10 Å thicker around each of those boundaries changed its resistance by at most 2%. As a second code, SIESTA with TBtrans repeated 200 of our smaller ordered boundaries in PBEsol, on the same structures and by the same formula. Of those, 95 had a guest, and 183 were drawn at random. It gave no result on 2 more. Our DFT code's whole resistance differed from SIESTA's by a median 1.3%, and by at most 20%.", "lab_check": "We found no usable measurement of the resistance of a boundary or fault in such a compound. On elemental metals' clean boundaries this method missed its lab check, as in earlier studies, since real polycrystals resisted up to several times as much.", "doubts": ["Some of these results are doubtful; see the notes after them."], "results": {"r²SCAN": {"specific_resistance_fOhm_m2": 10.7, "conductance_per_fOhm_m2": 0.05539, "perfect_crystal's_ballistic_conductance_per_fOhm_m2": 0.137, "percent_of_channels_reflected": 59.5, "program's_estimate_of_the_k_sum's_error_in_the_conductance_percent": 0.6}, "PBEsol": {"specific_resistance_fOhm_m2": 11.6, "conductance_per_fOhm_m2": 0.054, "perfect_crystal's_ballistic_conductance_per_fOhm_m2": 0.144, "percent_of_channels_reflected": 62.6, "program's_estimate_of_the_k_sum's_error_in_the_conductance_percent": 0.7}, "LAK": {"specific_resistance_fOhm_m2": 10.4, "conductance_per_fOhm_m2": 0.05581, "perfect_crystal's_ballistic_conductance_per_fOhm_m2": 0.133, "percent_of_channels_reflected": 58.0, "program's_estimate_of_the_k_sum's_error_in_the_conductance_percent": 0.6}, "PBEsol+SOC": {"specific_resistance_fOhm_m2": 12.1, "conductance_per_fOhm_m2": 0.05173, "perfect_crystal's_ballistic_conductance_per_fOhm_m2": 0.139, "percent_of_channels_reflected": 62.7, "program's_estimate_of_the_k_sum's_error_in_the_conductance_percent": 0.7}}, "range_across_methods_as_percent_of_their_mean": 15.5, "resistivity_that_one_such_boundary_across_a_line_every_10_nm_would_add_uOhm_cm": {"r²SCAN": 107, "PBEsol": 116, "LAK": 104, "PBEsol+SOC": 121}, "copper_calculated_likewise": {"boundary": "Σ5 (210)[001] symmetric tilt boundary", "specific_resistance_fOhm_m2": {"r²SCAN": 0.142, "PBEsol": 0.14, "LAK": 0.146}, "this_boundary's_over_that": {"r²SCAN": 75, "PBEsol": 83, "LAK": 71}}, "the_boundary": {"about": "In r²SCAN, for the clean boundary in the periodic bicrystal. A bond joins unlike atoms within 3.27 Å. An atom is disturbed if its neighbours lie, as a root mean square, over a tenth of the shortest bond from their places in either grain.", "lattice_constants_A": [3.212, 3.212, 7.804], "energy_J_m2": 1.596, "excess_volume_A3_per_A2": 0.22, "repeat's_area_A2": 28.5, "the_boundary's_plane_is": "a mirror", "disturbed_atoms_per_nm2": 31.6, "net_bonds_missing_per_nm2": 7.0, "shortest_distances_A": {"bicrystal": {"Si–Si": 2.4, "Si–W": 2.47, "W–W": 3.14}, "bulk": {"Si–Si": 2.58, "Si–W": 2.61, "W–W": 3.21}}}, "its_electrons": {"method": "r²SCAN", "percent_reflected_at_0.15_eV_below_the_Fermi_level_at_it_and_0.15_eV_above": [47, 60, 67], "least_and_most_Bader_charge_e": {"between_the_crystals": {"Si": [-0.12, 0.01], "W": [0.08, 0.16]}, "in_the_lower_crystal": {"W": 0.08, "Si": -0.04}}}, "structure": {"repeat_in_the_plane_A": [[5.0269, -3.9674, 0.0], [2.1544, 3.9674, 0.0]], "lower_crystal": {"fills_the_heights_below_A": 3.64, "vectors_A": [[-2.1544, -3.9674, 0.0], [5.0269, -3.9674, 0.0], [-2.8725, 0.26, 1.4125]], "atoms_A": [["W", 3.591, 3.837, 5.759], ["Si", 3.591, 1.268, 6.232], ["Si", 3.591, -1.268, 6.699]]}, "atoms_between_A": [["Si", 4.306, 2.178, 3.87], ["W", 4.307, -0.391, 4.345], ["Si", 4.309, -2.959, 4.817], ["Si", 1.433, 2.437, 5.286], ["W", 1.436, -0.134, 5.759], ["Si", 3.588, 1.266, 6.232], ["Si", 3.592, -1.271, 6.697], ["W", 5.742, 0.127, 7.161], ["Si", 5.735, -2.444, 7.664], ["Si", 2.878, 2.951, 8.088], ["W", 2.872, 0.397, 8.588], ["Si", 2.865, -2.176, 9.07], ["Si", 5.05, -0.742, 9.503], ["W", 5.039, -3.312, 9.973], ["Si", 2.118, 2.062, 10.483], ["Si", 2.139, -0.48, 10.94], ["W", 4.292, 0.888, 11.36], ["Si", 4.323, -1.692, 11.714], ["Si", 6.123, -0.141, 12.931], ["Si", 3.329, 2.554, 12.931], ["W", 1.349, 1.083, 12.931], ["Si", 4.323, -1.692, 14.147], ["W", 4.292, 0.888, 14.502], ["Si", 2.139, -0.48, 14.922], ["Si", 2.118, 2.062, 15.379], ["W", 5.039, -3.312, 15.889], ["Si", 5.05, -0.742, 16.359], ["Si", 2.865, -2.176, 16.792], ["W", 2.872, 0.397, 17.274], ["Si", 2.878, 2.951, 17.773], ["Si", 5.735, -2.444, 18.197], ["W", 5.742, 0.127, 18.701], ["Si", 3.592, -1.271, 19.165], ["Si", 3.588, 1.266, 19.629], ["W", 1.436, -0.134, 20.103], ["Si", 1.433, 2.437, 20.576], ["Si", 4.309, -2.959, 21.045], ["W", 4.307, -0.391, 21.517], ["Si", 4.306, 2.178, 21.992]], "upper_crystal": {"fills_the_heights_above_A": 22.221, "vectors_A": [[2.1544, 3.9674, 0.0], [-5.0269, 3.9674, 0.0], [2.8725, -0.26, 1.4125]], "atoms_A": [["W", 3.591, -3.837, 18.69], ["Si", 3.591, -1.268, 19.163], ["Si", 3.591, 1.268, 19.63]]}}, "notes_on_the_results": {"doubts": ["In r²SCAN, PBEsol, LAK and PBEsol+SOC: a crystal has few channels. "]}, "run_times": ["r²SCAN relaxation between two leads, in our DFT code (69 atoms): 13 s on one H200.", "r²SCAN transmission in our DFT code (145 atoms): 354 s on one H200.", "PBEsol transmission in our DFT code (145 atoms): 281 s on one H200.", "LAK transmission in our DFT code (145 atoms): 2,191 s on one H200.", "PBEsol+SOC transmission in our DFT code (145 atoms): 6,548 s on one H200."]}